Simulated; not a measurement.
{"formula": "Pb2Cu3O2(NO3)2(SeO3)2", "space_group": "Cmc2_1", "property": "band gap", "method": {"name": "HSE06, without phonons or spin–orbit coupling, but for the values that name the coupling", "program": "dft", "known_error": "In our tests on nine magnetic oxides of copper, HSE06's gap was always wider than the measured one, by 1.4 eV on average."}, "notes": ["The least direct gap is taken within one spin.", "Excitations within a partly filled d shell can absorb light far below this gap.", "That is with the moments along c, and is only an estimate, since a magnet's band edges may be other states in the two methods.", "Coordinates of k are in the reciprocal axes of the conventional cell.", "The remaining notes are on the crystal's structure and ground state.", "r²SCAN binds monovalent Cu in oxides too weakly against divalent Cu and the metal, by about 0.1 eV for each Cu atom in our test against measurement. So it makes Cu₂O unstable against CuO and Cu, though the real one is stable.", "r²SCAN+rVV10 can choose the wrong magnetic order, or give one to a crystal that really has none."], "caution": "The crystal's structure or ground state is in some doubt; see the notes after the results.", "structure": {"cell": {"a": 5.609, "b": 12.359, "c": 19.316}, "sites": [["Pb", "4a", 0, 0.0314, 0], ["Pb", "4a", 0, 0.2673, 0.1959], ["Cu", "4a", 0, 0.1172, 0.3484], ["Cu", "8b", 0.2499, 0.367, 0.3489], ["N", "4a", 0, 0.3559, 0.6443], ["N", "4a", 0, 0.4038, 0.0471], ["Se", "4a", 0, 0.0332, 0.7118], ["Se", "4a", 0, 0.2668, 0.4855], ["O", "4a", 0, 0.0347, 0.8762], ["O", "4a", 0, 0.0901, 0.2515], ["O", "4a", 0, 0.1438, 0.4452], ["O", "4a", 0, 0.2691, 0.322], ["O", "4a", 0, 0.2859, 0.6918], ["O", "4a", 0, 0.4669, 0.9964], ["O", "8b", 0.1939, 0.3725, 0.0727], ["O", "8b", 0.1938, 0.3897, 0.6206], ["O", "8b", 0.2373, 0.0928, 0.7517], ["O", "8b", 0.237, 0.3273, 0.4461]], "relaxed_in": "r²SCAN+rVV10", "starting_structure": "a calculated one from the Materials Project"}, "values": {"band_gap_eV": 3.4, "gap_type": "between opposite spins", "valence_top_at": "zone-boundary point k = (0, 1, 0)", "conduction_bottom_at": "Γ", "least_direct_gap_eV": 3.59, "least_direct_gap_at": "Γ", "band_gap_with_spin_orbit_eV": 3.39, "sizes_of_the_largest_moments_within_atomic_spheres_μB": {"Cu": 0.73, "O": 0.21}}, "ground_state": {"method": "r²SCAN+rVV10", "program": "dft", "energy_above_hull_meV_per_atom": 21, "band_gap_eV": 1.18, "band_gap_with_spin_orbit_eV": 1.17, "magnetic_order": "ferromagnetic", "kind_of_order_is_decided_in_this_method": false}, "notes_on_the_results": {"notes": ["The valence top is in the majority spin, and the conduction bottom in the other.", "The gap with spin–orbit coupling is HSE06's, less the 0.01 eV that the coupling takes from the gap in r²SCAN+rVV10 on this structure.", "The remaining notes are on the crystal's structure and ground state.", "The magnetic order is undecided, since the lowest states are too close to rank with confidence."]}, "run_times": {"this_property": ["HSE06 single point with band energies (46 atoms, 12 k-points, bands at 7 k-points, spin-polarised): 2.2 min on 32 vCPUs (AMD EPYC)."]}}